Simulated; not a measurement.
{"formula": "BaTi4O9", "space_group": "Pmmn", "property": "point defect", "of": {"defect": "interstitial O"}, "method": {"name": "HSE06 supercell at one k-point, with the atoms relaxed from where r²SCAN left them after a search in PBEsol, and corrected for its size, with r²SCAN's changes of energy in a larger supercell of 224 atoms", "program": "VASP 6.6.1, with our DFT code for the band gap and the permittivities, and pydefect 0.10.1 for the correction", "known_error": "This sort of defect wasn't checked systematically, but donors' levels deeper than 0.1 eV were 0.3 eV from measured ones on average, and anion vacancies' 0.5 eV; those tests had no larger supercell and no relaxation in the hybrid."}, "notes": ["Charges from 0 to −2 were calculated, in a supercell of 112 atoms whose images lie 9.9 Å apart. There, at one mean-value k-point, away from Γ, VASP relaxed 23 defect structures with PBEsol, and then, with r²SCAN, the best at each charge that the defect held. A relaxation stops, often at its first step in the second functional, once it is predicted to gain under 4 meV more in the first or 8 meV in the second, and that gain is counted. One that runs out of steps may have up to 50 meV left. The size correction (after Kumagai and Oba) uses a static permittivity of 37 to 57 by axis.", "Each charge's spin was chosen at a k-point that splits degenerate levels, and in PBEsol unless another came close there, so a higher one may be the true one. Only its likeliest places were calculated, so a lower one may have been missed. Only the nearest neighbours are listed, so longer bonds may be left out.", "In such a compound of Ti, HSE06's gap may be too wide as well as too narrow, and the levels' depths err with it.", "The remaining notes are on the crystal's structure and ground state.", "In a wide-gap oxide of Ti, V, Nb, Ta, Mo or W, the gap in r²SCAN is typically 0 to 15% below the measured edge of absorption, by our tests."], "values": {"host_band_gap_eV": 4.46, "stable_charges": [0, -2], "further_charges_may_be_stable": true, "transition_levels": [{"charges": "0/-2", "above_valence_band_eV": 2.45, "below_conduction_band_eV": 2.01}]}, "structure": {"origin_choice": 2, "cell": {"a": 3.786, "b": 14.571, "c": 6.323}, "sites": [["Ba", "2a", 0.25, 0.25, 0.2118], ["Ti", "4e", 0.25, 0.538, 0.695], ["Ti", "4e", 0.25, 0.6284, 0.248], ["O", "2b", 0.25, 0.75, 0.1604], ["O", "4e", 0.25, 0.0104, 0.3485], ["O", "4e", 0.25, 0.0994, 0.7593], ["O", "4e", 0.25, 0.5956, 0.938], ["O", "4e", 0.25, 0.6511, 0.5431]], "relaxed_in": "r²SCAN", "starting_structure": "a calculated one from the Materials Project"}, "ground_state": {"method": "r²SCAN", "program": "our DFT code", "energy_above_hull_meV_per_atom": 9, "magnetic_order": "none"}, "notes_on_the_results": {"notes": ["VASP then relaxed the perfect cell and four of the defect's structures in HSE06, on the same lattice. The perfect cell's atoms moved by up to 0.03 Å, which gained 0.11 eV, and the defect's structures were given the same moves beforehand. The valence-band top is the perfect cell's highest level, moved by r²SCAN's step from its k-point to the true top. The gap of 4.46 eV is HSE06's by our DFT code on r²SCAN's structure, plus the 0.03 eV by which relaxing widened it at the cell's k-point.", "With r²SCAN, VASP also relaxed the states that are stable or nearly so in a larger supercell, of 224 atoms whose images lie 14.7 Å apart, and corrected them likewise. That changed their energies by +0.01 eV at 0, +0.03 eV at −1 and +0.08 eV at −2. HSE06 wasn't run in that cell, and its energies at those charges are given the same changes.", "As the Fermi level rises through the gap, the defect's charge goes from 0 to −2. (0/−2) lies 2.45 eV above the valence-band top and 2.01 eV below the conduction-band bottom. It takes more than one electron at once (negative U), and there the charge −1 lies 0.35 eV higher. No positive state was found to be stable in the gap.", "Counting from the valence-band top, the study from r²SCAN's energies, in HSE06's gap of 4.43 eV on r²SCAN's structure, has (0/−2) at 2.30 eV.", "At a charge of −2, it has 2 Ti at 1.88 Å, 1 O at 2.28 Å and 1 Ba at 2.78 Å, and one O atom has moved 1.1 Å away from it. At a charge of 0, it has 1 O at 1.45 Å, and one O atom has moved 0.7 Å away from it.", "The defect's own relaxation in HSE06 gained 0.03 eV at 0, 0.03 eV at −1 and 0.06 eV at −2.", "The following capture's numbers are only for information, and aren't settled, since one of its two states isn't counted as stable. At a charge of −1 the defect can capture an electron from the conduction-band bottom, which frees 2.36 eV. The atoms then move, by 3.1 amu^½ Å in mass-weighted distance, and give 1.76 eV to phonons, so the emission peaks at 0.60 eV. Of that relaxation, 0.31 eV is the correction for the cell's size, mostly for the ions' polarisation beyond it. The motion and its forces are only those within the cell. By the forces that set off that motion, the phonons' mean energy is 69 meV, and so the Huang–Rhys factor is 26. That makes the band 0.82 eV wide at half its height in the cold, and 0.88 eV at 300 K. The two states' parabolas cross 0.05 eV up, which is the classical barrier to capture without light. Any error in HSE06's gap passes into these energies. This capture is at the level (−1/−2), 2.10 eV above the valence-band top and 2.36 eV below the conduction-band bottom. That isn't among the levels above, since the state at a charge of −1 misses being stable by 0.35 eV where it comes nearest. In that state, with one unpaired electron and 90% of the atoms' spin on two O, it has 2 Ti at 1.96 Å, 1 O at 1.97 Å and 1 Ba at 2.72 Å, and one O atom has moved 1.0 Å away from it.", "No run was made at a positive charge, since the search stops where PBEsol shows no level of the defect's own for more holes, so such a state isn't ruled out."]}, "run_times": {"this_property": ["Our DFT code, r²SCAN single point (28 atoms, 24 k-points): 21 s on 4 vCPUs (AMD EPYC).", "Our DFT code, HSE06 single point with band energies (28 atoms, 18 k-points, bands at 8 k-points): 3.5 min on 16 vCPUs (AMD EPYC).", "Our DFT code, r²SCAN single point with band energies (28 atoms, 64 k-points, bands at 4 k-points): 36 s on 4 vCPUs (AMD EPYC).", "Our DFT code, r²SCAN DFPT Γ-point phonons, permittivity and Born charges with their ground state (28 atoms, 24 k-points, further k-points of its own for the field's response): 1.8 min on 16 vCPUs (Intel Xeon).", "pydefect, finite-size charge corrections, 27 runs: 2 to 10 s each on 4 vCPUs, summing to 94 s.", "Its runs, timed or not, include those on the perfect crystal, and the semilocal search for the defect's structures."]}}